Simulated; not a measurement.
{"formula": "Y3Mg3PdPtCu", "space_group": "P-6", "property": "orbital make-up of the electronic states", "method": {"name": "r²SCAN, with Löwdin's projections of the states", "program": "our DFT code", "known_error": "In our tests on 61 crystals, our DFT code and VASP agreed within 0.05 eV on a centre and 1 point on a share nine times in ten, but another choice of orbitals often changes a share by 10 to 60% of itself, and typically moves a centre by 0.1 eV, or by 0.3 for an early metal's d and 0.7 for a metal's p."}, "notes": ["Our DFT code projects the states on free atoms' orbitals, made orthogonal by Löwdin's method, and our own script averages over energy, so counts and shares are approximate.", "A shell's centre is the mean energy of the middle 80% of its filled states, over all its element's atoms, and its marks are the means around their 10% and 90% points. Its count includes its share of the bonds, so a formally empty shell has one too.", "Energies are from the Fermi level, and states are counted down to −12 eV, or −17 for Y 4d. A shell may have gaps between its marks, so its centre is a mean and needn't be a level. Weight in a distant band can pull a mark far out, and the centre too.", "Densities of states are of both spins, and are converged to about 5%, except beside narrow peaks and in dips. Those at the Fermi level are averaged over about 0.1 eV, so beside a steep edge they take in its tail.", "The d shell of Y is wide enough to take in part of the neighbours' states, so its weight in the filled states and at the Fermi level can be too high.", "These states are calculated without spin–orbit coupling, which would split Pt 5d."], "caution": "Some of these results are doubtful; see the notes after them.", "structure": {"cell": {"a": 7.487, "c": 3.956}, "sites": [["Y", "3j", 0.0846, 0.3389, 0], ["Mg", "3k", 0.4246, 0.3338, 0.5], ["Pd", "1b", 0, 0, 0.5], ["Pt", "1d", "1/3", "2/3", 0.5], ["Cu", "1e", "2/3", "1/3", 0]], "relaxed_in": "r²SCAN", "starting_structure": "a calculated one from the Open Quantum Materials Database"}, "values": {"filled_shells": {"Y 4d": {"electrons_per_atom": 2.2, "centre_eV": -2.09, "lower_mark_eV": -4.3, "upper_mark_eV": -0.2}, "Pd 4d": {"electrons_per_atom": 9.4, "centre_eV": -3.38, "lower_mark_eV": -3.9, "upper_mark_eV": -2.8}, "Pt 5d": {"electrons_per_atom": 9.1, "centre_eV": -3.6, "lower_mark_eV": -4.2, "upper_mark_eV": -2.8}, "Cu 3d": {"electrons_per_atom": 9.8, "centre_eV": -3.21, "lower_mark_eV": -3.6, "upper_mark_eV": -3.0}}, "states_at_the_fermi_level_per_eV_per_atom": 0.77, "mean_states_per_eV_per_atom_in_ranges_from_the_fermi_level": {"−1.5 to 0 eV": 0.45, "−0.3 to 0 eV": 0.72, "0 to 0.3 eV": 0.75, "0 to 1.5 eV": 0.59}, "shares_at_the_fermi_level_percent": {"Y 4d": 54, "Pt 5d": 2, "Pd 4d": 2, "Cu 3d": 1, "the rest": 40}, "states_at_the_fermi_level_per_eV_per_atom_of_its_element": {"Y 4d": 1.25, "Pd 4d": 0.14, "Pt 5d": 0.15, "Cu 3d": 0.088}}, "ground_state": {"method": "r²SCAN", "program": "our DFT code", "energy_above_hull_meV_per_atom": 0, "magnetic_order": "none"}, "notes_on_the_results": {"notes": ["Within 1.5 eV of the Fermi level the density of states, per eV and atom and averaged over about 0.1 eV, is highest (0.79) at +0.05 eV. Within 1.5 eV of the Fermi level it is lowest (0.21) at −1.05 eV.", "The rest of the states lies in shells that aren't named, such as most elements' outer s, or in no orbital, as between the atoms. At the Fermi level it is so large that the named shells are a poor description. Most metals' empty p shells aren't projected on, so their neighbours' counts and shares take in part of that weight."]}, "run_times": {"this_property": ["Our DFT code, r²SCAN single point with density of states (9 atoms, 324 k-points, 1,700-point k-mesh for the density of states): 41 s on 16 vCPUs (AMD EPYC)."]}}